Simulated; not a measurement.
{"formula": "Ti6O11", "space_group": "P-1", "property": "band gap and magnetic moments under pressure", "method": {"name": "r²SCAN+U (U = 1.4 eV on Ti), from cells of slightly less and more volume with the shape and atoms relaxed, at 0 K", "program": "dft", "known_error": "In our tests of r²SCAN on nine mostly stiff crystals without moments, the gap's dE/d ln V was on average 1.0 eV from the measured one and its dE/dP 7 meV per GPa, though a soft crystal's error per GPa can be many times that, and those tests say nothing of a magnet's slopes."}, "notes": ["The remaining notes are on the crystal's structure and ground state.", "r²SCAN+U can choose the wrong magnetic order, or give one to a crystal that really has none.", "A U can give moments to a compound with one d electron that really has none, as it does the metal SrVO₃, and VO₂, whose ions really pair."], "caution": "Some of these results are doubtful; see the notes after them.", "structure": {"cell": {"a": 5.602, "b": 7.152, "c": 9.72, "alpha": 89.72, "beta": 79.41, "gamma": 71.28}, "sites": [["Ti", "2i", 0.1783, 0.3033, 0.0684], ["Ti", "2i", 0.1863, 0.801, 0.0638], ["Ti", "2i", 0.2269, 0.3659, 0.4175], ["Ti", "2i", 0.2213, 0.8651, 0.4183], ["Ti", "2i", 0.3095, 0.4317, 0.7593], ["Ti", "2i", 0.3164, 0.9355, 0.7552], ["O", "2i", 0.0038, 0.6035, 0.1074], ["O", "2i", 0.0519, 0.9269, 0.2433], ["O", "2i", 0.1023, 0.1465, 0.473], ["O", "2i", 0.1218, 0.484, 0.6128], ["O", "2i", 0.1908, 0.6999, 0.856], ["O", "2i", 0.2156, 0.0331, 0.9645], ["O", "2i", 0.3486, 0.2357, 0.2197], ["O", "2i", 0.369, 0.5774, 0.3467], ["O", "2i", 0.4014, 0.8032, 0.5775], ["O", "2i", 0.4337, 0.1445, 0.7043], ["O", "2i", 0.4814, 0.328, 0.9302]], "relaxed_in": "r²SCAN+U (U = 1.4 eV on Ti)", "starting_structure": "a measured one from the Crystallography Open Database"}, "values": {"gap_slope_with_pressure_meV_per_GPa": -10.3, "gap_slope_with_log_volume_eV": 2.03, "least_direct_gap_slope_with_log_volume_eV": null, "log_moment_slope_with_log_volume": 0.45, "hydrostatic_bulk_modulus_GPa": 197}, "ground_state": {"method": "r²SCAN+U", "program": "dft", "energy_above_hull_meV_per_atom": 2, "band_gap_eV": 0.5, "magnetic_order": "antiferromagnetic", "kind_of_order_is_decided_in_this_method": false}, "notes_on_the_results": {"notes": ["With 2% less and more volume (steps of 0.02 in ln V), and the shape and atoms relaxed, in the same magnetic order, the pressure changes by +4.10 and −3.76 GPa, which is a bulk modulus of 197 GPa. Each 1% of volume changes a by 0.36%, b by 0.38% and c by 0.33%, and the angles too.", "The r²SCAN+U gap changes by −40 meV when squeezed and by +41 meV when stretched, so dE/d ln V is 2.03 eV and dE/dP is −10.3 meV per GPa.", "The least direct gap changes by −49 meV when squeezed and by +27 meV when stretched. Those make no single slope. The squeezed side alone gives a dE/d ln V of 2.47 eV and the stretched side 1.35, and neither counts as a result.", "The integral of the spin density's size, which is 0.13 μB per atom, changes by −0.89% when squeezed and by +0.91% when stretched, so d ln m/d ln V is 0.45.", "The remaining notes are on the crystal's structure and ground state.", "The magnetic order is undecided, since the lowest states are too close to rank with confidence."]}, "run_times": {"this_property": ["r²SCAN+U relaxation in a fixed cell, 9 runs (68 atoms, 60 k-points, spin-polarised): from 26 min (7 steps) to 70 min (9 steps) on 16 vCPUs, summing to 7.2 h.", "r²SCAN+U single point with band energies, 3 runs (68 atoms, 60 k-points, spin-polarised): from 11 min (bands at 54 k-points) to 17 min (bands at 48 k-points) on 16 vCPUs (Intel Xeon), summing to 45 min.", "Together these used 127 vCPU-hours."]}}